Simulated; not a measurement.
{"series": "O on the dangling bonds in a stack of SiO₂ on strained Si₀.₇₅Ge₀.₂₅(001)", "what_changes": "the site", "about": "These values are gathered from the members' own records, and the series may have further members that aren't given here. A pair of members is compared in the methods that have both. The methods disagree on it if two put it in opposite orders, each by more than any stated margin, and it's otherwise too close to tell if one is within that margin. Signs are counted likewise. A percentage is null where the mean size is within the margin. Agreement between methods doesn't show that they're right.", "quantities": [{"quantity": "the binding energy against the free atoms or radicals, in eV, with the Fermi level at mid-gap in Si₀.₇₅Ge₀.₂₅", "methods_and_checks": ["Plane-wave PAW DFT, with waves that fade out about a cutoff of 510 eV and end at 561, the one k-point (¼, ¼, ¼) and 0.01 eV of Gaussian smearing. The meta-GGA r²SCAN and the screened hybrid HSE06 each relaxed all the atoms, at a fixed lattice. The learned potential PET-MAD proposed the forms. Each defect is in its lowest held charge, and a group such as OH is whole unless a note says otherwise. A layer's band edges are calculated apart, in the same functional on a k-mesh, and lined up by the potential at its inner atoms. They are the bulk material's, and lack a thin layer's confinement, though a monolayer's are those of the lone sheet. A crystal's have r²SCAN's shift from spin–orbit coupling, which nothing else has, and a glass's lie in the tails of its bands. Against 10 measured activation energies of H₂'s reaction with dangling bonds and of the H's loss, with zero-point terms, HSE06 was 0.35 eV off on average (16% of their size). That missed our marks, but beat predicting no change between like cases. The others' mean misses were: HISS 0.36 eV (17%), r²SCAN 0.39 eV (18%). At the Si and Ge of a channel, its barriers counted from H₂ in the gas were on average 0.33 eV too low (21%), and its energies to free an H atom 0.48 eV too high (18%). Some of the measured barriers count from H₂ dissolved in the oxide, which could move that first error by 0.1 eV (6%) either way. Those are all in Si, SiGe, SiC or SiO₂, and no other material's, passivant's or step's energy was checked. r²SCAN's anharmonic X–H stretches were on average 2.6% from 12 measured ones, some of them on free surfaces. That failed our check, as it did no better between like cases than predicting no change. Against 10 measured levels of dangling bonds at Si and SiC under SiO₂, HSE06 was 0.58 eV off on average (28% of the gap). That failed our check, as it did no better between like cases than predicting no change. On Si its +1/0 levels were on average 0.31 eV too low (28%), and its 0/−1 levels 0.13 eV too high (12%). On SiC those of a C adatom over a second-layer C, which may not be the measured centre, were 2.01 eV too high (62%). Against 46 measured levels of main-group defects in bulk crystals, placed in the middle of such stacks' channels, HSE06 gave a value for 43, and was 0.13 eV off on average (7% of the gap). That missed our marks, but beat predicting no change between like cases. Against 24 measured levels of transition metals placed likewise, HSE06 was 0.18 eV off on average (13% of the gap). That passed our check. Against 9 measured levels in insulators, which are less surely assigned, HSE06 gave a value for 7, and was 0.54 eV off on average (8% of the insulator's calculated gap), mostly too low. That missed our marks, but beat predicting no change between like cases. Against 36 measured valence offsets at insulators, HSE06 was 0.73 eV off on average (36% of their size), mostly too low. That missed our marks, but beat predicting no change between like cases. HSE06's isotropic hyperfine couplings were a median of 22% from 9 measured ones. That missed our marks, but beat predicting no change between like cases. On SiO₂ on strained Si₀.₇₅Ge₀.₂₅(001): The disorder of so small a cell leaves a built-in field of about 0.5 V/nm in the film, in HSE06, which shifts its levels with depth. The alloy's order has two planes of pure Si and two of half Ge in turn, which a trend with depth will follow. The three planes beside interface 2 have no Ge."], "members": [{"member": "a dangling bond on Si, backed by three O, at H113, 3.6 Å into the amorphous SiO₂ from interface 2, strained Si₀.₇₅Ge₀.₂₅(001) under SiO₂", "note": "At mid-gap HSE06 has the charge 0 when bare, and −1 with the passivant. The stack was built round an H atom at this site, so a larger passivant may have less room than one that was there as the insulator grew. In HSE06 the passivant isn't only a cap, as it also bonds to other atoms: in charge −1, Si121. Such a charge's energies aren't those of one bond. Bare: In r²SCAN the search found a lower electronic state for charge −1, whose energy is given without a relaxation of its own. Bare: In charge 0 the atoms ended in different forms in HSE06 and r²SCAN, so part of their difference is one of structure.", "HSE06": 5.95, "HISS": 5.81, "r²SCAN": 6.26}, {"member": "a dangling bond on Si, backed by three Si, at H110, 0.8 Å into the Si₀.₇₅Ge₀.₂₅ from interface 2, strained Si₀.₇₅Ge₀.₂₅(001) under SiO₂", "note": "At mid-gap HSE06 has the charge 0 when bare, and −1 with the passivant. The stack was built round an H atom at this site, so a larger passivant may have less room than one that was there as the insulator grew. In HSE06 the passivant isn't only a cap, as it also bonds to other atoms: in charge −1, Si128. Such a charge's energies aren't those of one bond.", "HSE06": 5.77, "HISS": 5.69, "r²SCAN": 6.12}, {"member": "a dangling bond on Si, backed by two Si and one Ge (a centre of the Pb family), at H106, 0.9 Å into the Si₀.₇₅Ge₀.₂₅ from interface 1, strained Si₀.₇₅Ge₀.₂₅(001) under SiO₂", "note": "The stack was built round an H atom at this site, so a larger passivant may have less room than one that was there as the insulator grew. In HSE06 the passivant isn't only a cap, as it also bonds to other atoms: in charge +1, 0 and −1, Si97. Such a charge's energies aren't those of one bond. With the passivant: In HSE06 these atoms have left their sites in the clean stack, by up to 2.0 Å: in charge +1 and 0, O107 and O108; in charge −1, O107. The energies and levels of such a charge include that rearrangement. With the passivant: In HSE06's charge 0 and −1 the defect's rebonding has left Si102 short of a bond, about 6 Å away and 1.0 Å into the Si₀.₇₅Ge₀.₂₅ from interface 1, strained Si₀.₇₅Ge₀.₂₅(001) under SiO₂. In charge 0 an unpaired electron is centred there. A carrier on such an atom counts as staying at the defect, but the place given and the model of the images don't follow it there. ", "HSE06": 7.42, "HISS": 7.55, "r²SCAN": 7.73}, {"member": "a dangling bond on Si, backed by two Si and one Ge (a model of the Pb1 centre), at H109, 1.0 Å into the Si₀.₇₅Ge₀.₂₅ from interface 1, strained Si₀.₇₅Ge₀.₂₅(001) under SiO₂", "note": "The stack was built round an H atom at this site, so a larger passivant may have less room than one that was there as the insulator grew. In HSE06 the passivant isn't only a cap, as it also bonds to other atoms: in charge +1, 0 and −1, Si125. Such a charge's energies aren't those of one bond. With the passivant: In charge −1 the atoms ended in different forms in HSE06 and r²SCAN, so part of their difference is one of structure. With the passivant: In HSE06's charge +1 and 0 the defect's rebonding has left Ge103 short of a bond, about 4 Å away and 0.8 Å into the Si₀.₇₅Ge₀.₂₅ from interface 1, strained Si₀.₇₅Ge₀.₂₅(001) under SiO₂. In charge 0 an unpaired electron is centred there. A carrier on such an atom counts as staying at the defect, but the place given and the model of the images don't follow it there. ", "HSE06": 6.88, "HISS": 7.03, "r²SCAN": 7.14}, {"member": "a dangling bond on Si, backed by two Si and one O, at H111, 0.8 Å into the Si₀.₇₅Ge₀.₂₅ from interface 2, strained Si₀.₇₅Ge₀.₂₅(001) under SiO₂", "note": "At mid-gap HSE06 has the charge 0 when bare, and −1 with the passivant. The stack was built round an H atom at this site, so a larger passivant may have less room than one that was there as the insulator grew. In HSE06 the passivant isn't only a cap, as it also bonds to other atoms: in charge +1, 0 and −1, Si2. Such a charge's energies aren't those of one bond.", "HSE06": 6.11, "HISS": 5.96, "r²SCAN": 6.49}], "agreement": {"margin": 0.05, "all methods": {"on_each_member's_sign": {"agree": 5, "disagree": 0}, "on_each_pair's_order": {"agree": 10, "disagree": 0}}, "HISS against HSE06": {"on_each_member's_sign": {"agree": 5, "disagree": 0}, "on_each_pair's_order": {"agree": 10, "disagree": 0}, "mean_difference": -0.018, "mean_absolute_difference_as_percent_of_the_mean_size": 2.0, "mean_absolute_difference_in_changes_between_members_as_percent_of_their_mean_size": 20.6}, "r²SCAN against HSE06": {"on_each_member's_sign": {"agree": 5, "disagree": 0}, "on_each_pair's_order": {"agree": 10, "disagree": 0}, "mean_difference": 0.322, "mean_absolute_difference_as_percent_of_the_mean_size": 5.0, "mean_absolute_difference_in_changes_between_members_as_percent_of_their_mean_size": 6.6}}}, {"quantity": "the energy that passivation takes up, in eV, with atoms exchanged with their elements and the Fermi level at mid-gap in Si₀.₇₅Ge₀.₂₅", "methods_and_checks": ["Plane-wave PAW DFT, with waves that fade out about a cutoff of 510 eV and end at 561, the one k-point (¼, ¼, ¼) and 0.01 eV of Gaussian smearing. The meta-GGA r²SCAN and the screened hybrid HSE06 each relaxed all the atoms, at a fixed lattice. The learned potential PET-MAD proposed the forms. Each defect is in its lowest held charge, and a group such as OH is whole unless a note says otherwise. A layer's band edges are calculated apart, in the same functional on a k-mesh, and lined up by the potential at its inner atoms. They are the bulk material's, and lack a thin layer's confinement, though a monolayer's are those of the lone sheet. A crystal's have r²SCAN's shift from spin–orbit coupling, which nothing else has, and a glass's lie in the tails of its bands. Against 10 measured activation energies of H₂'s reaction with dangling bonds and of the H's loss, with zero-point terms, HSE06 was 0.35 eV off on average (16% of their size). That missed our marks, but beat predicting no change between like cases. The others' mean misses were: HISS 0.36 eV (17%), r²SCAN 0.39 eV (18%). At the Si and Ge of a channel, its barriers counted from H₂ in the gas were on average 0.33 eV too low (21%), and its energies to free an H atom 0.48 eV too high (18%). Some of the measured barriers count from H₂ dissolved in the oxide, which could move that first error by 0.1 eV (6%) either way. Those are all in Si, SiGe, SiC or SiO₂, and no other material's, passivant's or step's energy was checked. r²SCAN's anharmonic X–H stretches were on average 2.6% from 12 measured ones, some of them on free surfaces. That failed our check, as it did no better between like cases than predicting no change. Against 10 measured levels of dangling bonds at Si and SiC under SiO₂, HSE06 was 0.58 eV off on average (28% of the gap). That failed our check, as it did no better between like cases than predicting no change. On Si its +1/0 levels were on average 0.31 eV too low (28%), and its 0/−1 levels 0.13 eV too high (12%). On SiC those of a C adatom over a second-layer C, which may not be the measured centre, were 2.01 eV too high (62%). Against 46 measured levels of main-group defects in bulk crystals, placed in the middle of such stacks' channels, HSE06 gave a value for 43, and was 0.13 eV off on average (7% of the gap). That missed our marks, but beat predicting no change between like cases. Against 24 measured levels of transition metals placed likewise, HSE06 was 0.18 eV off on average (13% of the gap). That passed our check. Against 9 measured levels in insulators, which are less surely assigned, HSE06 gave a value for 7, and was 0.54 eV off on average (8% of the insulator's calculated gap), mostly too low. That missed our marks, but beat predicting no change between like cases. Against 36 measured valence offsets at insulators, HSE06 was 0.73 eV off on average (36% of their size), mostly too low. That missed our marks, but beat predicting no change between like cases. HSE06's isotropic hyperfine couplings were a median of 22% from 9 measured ones. That missed our marks, but beat predicting no change between like cases. On SiO₂ on strained Si₀.₇₅Ge₀.₂₅(001): The disorder of so small a cell leaves a built-in field of about 0.5 V/nm in the film, in HSE06, which shifts its levels with depth. The alloy's order has two planes of pure Si and two of half Ge in turn, which a trend with depth will follow. The three planes beside interface 2 have no Ge."], "members": [{"member": "a dangling bond on Si, backed by three O, at H113, 3.6 Å into the amorphous SiO₂ from interface 2, strained Si₀.₇₅Ge₀.₂₅(001) under SiO₂", "note": "At mid-gap HSE06 has the charge 0 when bare, and −1 with the passivant. The stack was built round an H atom at this site, so a larger passivant may have less room than one that was there as the insulator grew. In HSE06 the passivant isn't only a cap, as it also bonds to other atoms: in charge −1, Si121. Such a charge's energies aren't those of one bond. Bare: In r²SCAN the search found a lower electronic state for charge −1, whose energy is given without a relaxation of its own. Bare: In charge 0 the atoms ended in different forms in HSE06 and r²SCAN, so part of their difference is one of structure.", "HSE06": -3.23, "HISS": -3.28, "r²SCAN": -3.43}, {"member": "a dangling bond on Si, backed by three Si, at H110, 0.8 Å into the Si₀.₇₅Ge₀.₂₅ from interface 2, strained Si₀.₇₅Ge₀.₂₅(001) under SiO₂", "note": "At mid-gap HSE06 has the charge 0 when bare, and −1 with the passivant. The stack was built round an H atom at this site, so a larger passivant may have less room than one that was there as the insulator grew. In HSE06 the passivant isn't only a cap, as it also bonds to other atoms: in charge −1, Si128. Such a charge's energies aren't those of one bond.", "HSE06": -3.06, "HISS": -3.16, "r²SCAN": -3.29}, {"member": "a dangling bond on Si, backed by two Si and one Ge (a centre of the Pb family), at H106, 0.9 Å into the Si₀.₇₅Ge₀.₂₅ from interface 1, strained Si₀.₇₅Ge₀.₂₅(001) under SiO₂", "note": "The stack was built round an H atom at this site, so a larger passivant may have less room than one that was there as the insulator grew. In HSE06 the passivant isn't only a cap, as it also bonds to other atoms: in charge +1, 0 and −1, Si97. Such a charge's energies aren't those of one bond. With the passivant: In HSE06 these atoms have left their sites in the clean stack, by up to 2.0 Å: in charge +1 and 0, O107 and O108; in charge −1, O107. The energies and levels of such a charge include that rearrangement. With the passivant: In HSE06's charge 0 and −1 the defect's rebonding has left Si102 short of a bond, about 6 Å away and 1.0 Å into the Si₀.₇₅Ge₀.₂₅ from interface 1, strained Si₀.₇₅Ge₀.₂₅(001) under SiO₂. In charge 0 an unpaired electron is centred there. A carrier on such an atom counts as staying at the defect, but the place given and the model of the images don't follow it there. ", "HSE06": -4.7, "HISS": -5.02, "r²SCAN": -4.91}, {"member": "a dangling bond on Si, backed by two Si and one Ge (a model of the Pb1 centre), at H109, 1.0 Å into the Si₀.₇₅Ge₀.₂₅ from interface 1, strained Si₀.₇₅Ge₀.₂₅(001) under SiO₂", "note": "The stack was built round an H atom at this site, so a larger passivant may have less room than one that was there as the insulator grew. In HSE06 the passivant isn't only a cap, as it also bonds to other atoms: in charge +1, 0 and −1, Si125. Such a charge's energies aren't those of one bond. With the passivant: In charge −1 the atoms ended in different forms in HSE06 and r²SCAN, so part of their difference is one of structure. With the passivant: In HSE06's charge +1 and 0 the defect's rebonding has left Ge103 short of a bond, about 4 Å away and 0.8 Å into the Si₀.₇₅Ge₀.₂₅ from interface 1, strained Si₀.₇₅Ge₀.₂₅(001) under SiO₂. In charge 0 an unpaired electron is centred there. A carrier on such an atom counts as staying at the defect, but the place given and the model of the images don't follow it there. ", "HSE06": -4.17, "HISS": -4.49, "r²SCAN": -4.31}, {"member": "a dangling bond on Si, backed by two Si and one O, at H111, 0.8 Å into the Si₀.₇₅Ge₀.₂₅ from interface 2, strained Si₀.₇₅Ge₀.₂₅(001) under SiO₂", "note": "At mid-gap HSE06 has the charge 0 when bare, and −1 with the passivant. The stack was built round an H atom at this site, so a larger passivant may have less room than one that was there as the insulator grew. In HSE06 the passivant isn't only a cap, as it also bonds to other atoms: in charge +1, 0 and −1, Si2. Such a charge's energies aren't those of one bond.", "HSE06": -3.39, "HISS": -3.43, "r²SCAN": -3.66}], "agreement": {"margin": 0.05, "all methods": {"on_each_member's_sign": {"agree": 5, "disagree": 0}, "on_each_pair's_order": {"agree": 10, "disagree": 0}}, "HISS against HSE06": {"on_each_member's_sign": {"agree": 5, "disagree": 0}, "on_each_pair's_order": {"agree": 10, "disagree": 0}, "mean_difference": -0.166, "mean_absolute_difference_as_percent_of_the_mean_size": 4.5, "mean_absolute_difference_in_changes_between_members_as_percent_of_their_mean_size": 19.7}, "r²SCAN against HSE06": {"on_each_member's_sign": {"agree": 5, "disagree": 0}, "on_each_pair's_order": {"agree": 10, "disagree": 0}, "mean_difference": -0.21, "mean_absolute_difference_as_percent_of_the_mean_size": 5.7, "mean_absolute_difference_in_changes_between_members_as_percent_of_their_mean_size": 6.9}}}, {"quantity": "the level +1/0 with the passivant, in eV over the valence edge of Si₀.₇₅Ge₀.₂₅", "methods_and_checks": ["Plane-wave PAW DFT, with waves that fade out about a cutoff of 510 eV and end at 561, the one k-point (¼, ¼, ¼) and 0.01 eV of Gaussian smearing. The meta-GGA r²SCAN and the screened hybrid HSE06 each relaxed all the atoms, at a fixed lattice. The learned potential PET-MAD proposed the forms. Each defect is in its lowest held charge, and a group such as OH is whole unless a note says otherwise. A layer's band edges are calculated apart, in the same functional on a k-mesh, and lined up by the potential at its inner atoms. They are the bulk material's, and lack a thin layer's confinement, though a monolayer's are those of the lone sheet. A crystal's have r²SCAN's shift from spin–orbit coupling, which nothing else has, and a glass's lie in the tails of its bands. Against 10 measured activation energies of H₂'s reaction with dangling bonds and of the H's loss, with zero-point terms, HSE06 was 0.35 eV off on average (16% of their size). That missed our marks, but beat predicting no change between like cases. The others' mean misses were: HISS 0.36 eV (17%), r²SCAN 0.39 eV (18%). At the Si and Ge of a channel, its barriers counted from H₂ in the gas were on average 0.33 eV too low (21%), and its energies to free an H atom 0.48 eV too high (18%). Some of the measured barriers count from H₂ dissolved in the oxide, which could move that first error by 0.1 eV (6%) either way. Those are all in Si, SiGe, SiC or SiO₂, and no other material's, passivant's or step's energy was checked. r²SCAN's anharmonic X–H stretches were on average 2.6% from 12 measured ones, some of them on free surfaces. That failed our check, as it did no better between like cases than predicting no change. Against 10 measured levels of dangling bonds at Si and SiC under SiO₂, HSE06 was 0.58 eV off on average (28% of the gap). That failed our check, as it did no better between like cases than predicting no change. On Si its +1/0 levels were on average 0.31 eV too low (28%), and its 0/−1 levels 0.13 eV too high (12%). On SiC those of a C adatom over a second-layer C, which may not be the measured centre, were 2.01 eV too high (62%). Against 46 measured levels of main-group defects in bulk crystals, placed in the middle of such stacks' channels, HSE06 gave a value for 43, and was 0.13 eV off on average (7% of the gap). That missed our marks, but beat predicting no change between like cases. Against 24 measured levels of transition metals placed likewise, HSE06 was 0.18 eV off on average (13% of the gap). That passed our check. Against 9 measured levels in insulators, which are less surely assigned, HSE06 gave a value for 7, and was 0.54 eV off on average (8% of the insulator's calculated gap), mostly too low. That missed our marks, but beat predicting no change between like cases. Against 36 measured valence offsets at insulators, HSE06 was 0.73 eV off on average (36% of their size), mostly too low. That missed our marks, but beat predicting no change between like cases. HSE06's isotropic hyperfine couplings were a median of 22% from 9 measured ones. That missed our marks, but beat predicting no change between like cases. On SiO₂ on strained Si₀.₇₅Ge₀.₂₅(001): The disorder of so small a cell leaves a built-in field of about 0.5 V/nm in the film, in HSE06, which shifts its levels with depth. The alloy's order has two planes of pure Si and two of half Ge in turn, which a trend with depth will follow. The three planes beside interface 2 have no Ge."], "members": [{"member": "a dangling bond on Si, backed by two Si and one Ge (a centre of the Pb family), at H106, 0.9 Å into the Si₀.₇₅Ge₀.₂₅ from interface 1, strained Si₀.₇₅Ge₀.₂₅(001) under SiO₂", "note": "The stack was built round an H atom at this site, so a larger passivant may have less room than one that was there as the insulator grew. In HSE06 the passivant isn't only a cap, as it also bonds to other atoms: in charge +1, 0 and −1, Si97. Such a charge's energies aren't those of one bond. With the passivant: In HSE06 these atoms have left their sites in the clean stack, by up to 2.0 Å: in charge +1 and 0, O107 and O108; in charge −1, O107. The energies and levels of such a charge include that rearrangement. With the passivant: In HSE06's charge 0 and −1 the defect's rebonding has left Si102 short of a bond, about 6 Å away and 1.0 Å into the Si₀.₇₅Ge₀.₂₅ from interface 1, strained Si₀.₇₅Ge₀.₂₅(001) under SiO₂. In charge 0 an unpaired electron is centred there. A carrier on such an atom counts as staying at the defect, but the place given and the model of the images don't follow it there. ", "HSE06": 0.12, "HISS": 0.16, "TASK": -0.28, "r²SCAN": -0.18}, {"member": "a dangling bond on Si, backed by two Si and one Ge (a model of the Pb1 centre), at H109, 1.0 Å into the Si₀.₇₅Ge₀.₂₅ from interface 1, strained Si₀.₇₅Ge₀.₂₅(001) under SiO₂", "note": "The stack was built round an H atom at this site, so a larger passivant may have less room than one that was there as the insulator grew. In HSE06 the passivant isn't only a cap, as it also bonds to other atoms: in charge +1, 0 and −1, Si125. Such a charge's energies aren't those of one bond. With the passivant: In charge −1 the atoms ended in different forms in HSE06 and r²SCAN, so part of their difference is one of structure. With the passivant: In HSE06's charge +1 and 0 the defect's rebonding has left Ge103 short of a bond, about 4 Å away and 0.8 Å into the Si₀.₇₅Ge₀.₂₅ from interface 1, strained Si₀.₇₅Ge₀.₂₅(001) under SiO₂. In charge 0 an unpaired electron is centred there. A carrier on such an atom counts as staying at the defect, but the place given and the model of the images don't follow it there. ", "HSE06": -0.02, "HISS": 0.06, "TASK": -0.29, "r²SCAN": -0.22}, {"member": "a dangling bond on Si, backed by two Si and one O, at H111, 0.8 Å into the Si₀.₇₅Ge₀.₂₅ from interface 2, strained Si₀.₇₅Ge₀.₂₅(001) under SiO₂", "note": "The stack was built round an H atom at this site, so a larger passivant may have less room than one that was there as the insulator grew. In HSE06 the passivant isn't only a cap, as it also bonds to other atoms: in charge +1, 0 and −1, Si2. Such a charge's energies aren't those of one bond.", "HSE06": -0.11, "HISS": -0.06, "TASK": -0.22, "r²SCAN": -0.18}], "agreement": {"margin": 0.05, "HISS against HSE06": {"on_each_member's_sign": {"agree": 2, "disagree": 0, "too_close_to_tell": 1}, "on_each_pair's_order": {"agree": 3, "disagree": 0}, "mean_difference": 0.0567, "mean_absolute_difference_as_percent_of_the_mean_size": 68.0, "mean_absolute_difference_in_changes_between_members_as_percent_of_their_mean_size": 17.4}, "TASK against HSE06": {"on_each_member's_sign": {"agree": 1, "disagree": 1, "too_close_to_tell": 1}, "on_each_pair's_order": {"agree": 0, "disagree": 2, "too_close_to_tell": 1}, "mean_difference": -0.26, "mean_absolute_difference_as_percent_of_the_mean_size": 312.0, "mean_absolute_difference_in_changes_between_members_as_percent_of_their_mean_size": 126.1}, "r²SCAN against HSE06": {"on_each_member's_sign": {"agree": 1, "disagree": 1, "too_close_to_tell": 1}, "on_each_pair's_order": {"agree": 0, "disagree": 0, "too_close_to_tell": 3}, "mean_difference": -0.19, "mean_absolute_difference_as_percent_of_the_mean_size": 228.0, "mean_absolute_difference_in_changes_between_members_as_percent_of_their_mean_size": 100.0}}}, {"quantity": "the level 0/−1 with the passivant, in eV over the valence edge of Si₀.₇₅Ge₀.₂₅", "methods_and_checks": ["Plane-wave PAW DFT, with waves that fade out about a cutoff of 510 eV and end at 561, the one k-point (¼, ¼, ¼) and 0.01 eV of Gaussian smearing. The meta-GGA r²SCAN and the screened hybrid HSE06 each relaxed all the atoms, at a fixed lattice. The learned potential PET-MAD proposed the forms. Each defect is in its lowest held charge, and a group such as OH is whole unless a note says otherwise. A layer's band edges are calculated apart, in the same functional on a k-mesh, and lined up by the potential at its inner atoms. They are the bulk material's, and lack a thin layer's confinement, though a monolayer's are those of the lone sheet. A crystal's have r²SCAN's shift from spin–orbit coupling, which nothing else has, and a glass's lie in the tails of its bands. Against 10 measured activation energies of H₂'s reaction with dangling bonds and of the H's loss, with zero-point terms, HSE06 was 0.35 eV off on average (16% of their size). That missed our marks, but beat predicting no change between like cases. The others' mean misses were: HISS 0.36 eV (17%), r²SCAN 0.39 eV (18%). At the Si and Ge of a channel, its barriers counted from H₂ in the gas were on average 0.33 eV too low (21%), and its energies to free an H atom 0.48 eV too high (18%). Some of the measured barriers count from H₂ dissolved in the oxide, which could move that first error by 0.1 eV (6%) either way. Those are all in Si, SiGe, SiC or SiO₂, and no other material's, passivant's or step's energy was checked. r²SCAN's anharmonic X–H stretches were on average 2.6% from 12 measured ones, some of them on free surfaces. That failed our check, as it did no better between like cases than predicting no change. Against 10 measured levels of dangling bonds at Si and SiC under SiO₂, HSE06 was 0.58 eV off on average (28% of the gap). That failed our check, as it did no better between like cases than predicting no change. On Si its +1/0 levels were on average 0.31 eV too low (28%), and its 0/−1 levels 0.13 eV too high (12%). On SiC those of a C adatom over a second-layer C, which may not be the measured centre, were 2.01 eV too high (62%). Against 46 measured levels of main-group defects in bulk crystals, placed in the middle of such stacks' channels, HSE06 gave a value for 43, and was 0.13 eV off on average (7% of the gap). That missed our marks, but beat predicting no change between like cases. Against 24 measured levels of transition metals placed likewise, HSE06 was 0.18 eV off on average (13% of the gap). That passed our check. Against 9 measured levels in insulators, which are less surely assigned, HSE06 gave a value for 7, and was 0.54 eV off on average (8% of the insulator's calculated gap), mostly too low. That missed our marks, but beat predicting no change between like cases. Against 36 measured valence offsets at insulators, HSE06 was 0.73 eV off on average (36% of their size), mostly too low. That missed our marks, but beat predicting no change between like cases. HSE06's isotropic hyperfine couplings were a median of 22% from 9 measured ones. That missed our marks, but beat predicting no change between like cases. On SiO₂ on strained Si₀.₇₅Ge₀.₂₅(001): The disorder of so small a cell leaves a built-in field of about 0.5 V/nm in the film, in HSE06, which shifts its levels with depth. The alloy's order has two planes of pure Si and two of half Ge in turn, which a trend with depth will follow. The three planes beside interface 2 have no Ge."], "members": [{"member": "a dangling bond on Si, backed by two Si and one Ge (a centre of the Pb family), at H106, 0.9 Å into the Si₀.₇₅Ge₀.₂₅ from interface 1, strained Si₀.₇₅Ge₀.₂₅(001) under SiO₂", "note": "The stack was built round an H atom at this site, so a larger passivant may have less room than one that was there as the insulator grew. In HSE06 the passivant isn't only a cap, as it also bonds to other atoms: in charge +1, 0 and −1, Si97. Such a charge's energies aren't those of one bond. With the passivant: In HSE06 these atoms have left their sites in the clean stack, by up to 2.0 Å: in charge +1 and 0, O107 and O108; in charge −1, O107. The energies and levels of such a charge include that rearrangement. With the passivant: In HSE06's charge 0 and −1 the defect's rebonding has left Si102 short of a bond, about 6 Å away and 1.0 Å into the Si₀.₇₅Ge₀.₂₅ from interface 1, strained Si₀.₇₅Ge₀.₂₅(001) under SiO₂. In charge 0 an unpaired electron is centred there. A carrier on such an atom counts as staying at the defect, but the place given and the model of the images don't follow it there. ", "HSE06": 0.88, "HISS": 1.24, "TASK": 0.75, "r²SCAN": 0.69}, {"member": "a dangling bond on Si, backed by two Si and one Ge (a model of the Pb1 centre), at H109, 1.0 Å into the Si₀.₇₅Ge₀.₂₅ from interface 1, strained Si₀.₇₅Ge₀.₂₅(001) under SiO₂", "note": "The stack was built round an H atom at this site, so a larger passivant may have less room than one that was there as the insulator grew. In HSE06 the passivant isn't only a cap, as it also bonds to other atoms: in charge +1, 0 and −1, Si125. Such a charge's energies aren't those of one bond. With the passivant: In charge −1 the atoms ended in different forms in HSE06 and r²SCAN, so part of their difference is one of structure. With the passivant: In HSE06's charge +1 and 0 the defect's rebonding has left Ge103 short of a bond, about 4 Å away and 0.8 Å into the Si₀.₇₅Ge₀.₂₅ from interface 1, strained Si₀.₇₅Ge₀.₂₅(001) under SiO₂. In charge 0 an unpaired electron is centred there. A carrier on such an atom counts as staying at the defect, but the place given and the model of the images don't follow it there. ", "HSE06": 0.68, "HISS": 0.99, "TASK": 0.59, "r²SCAN": 0.45}, {"member": "a dangling bond on Si, backed by two Si and one O, at H111, 0.8 Å into the Si₀.₇₅Ge₀.₂₅ from interface 2, strained Si₀.₇₅Ge₀.₂₅(001) under SiO₂", "note": "The stack was built round an H atom at this site, so a larger passivant may have less room than one that was there as the insulator grew. In HSE06 the passivant isn't only a cap, as it also bonds to other atoms: in charge +1, 0 and −1, Si2. Such a charge's energies aren't those of one bond.", "HSE06": 0.17, "HISS": 0.36, "TASK": 0.03, "r²SCAN": 0.05}], "agreement": {"margin": 0.05, "HISS against HSE06": {"on_each_member's_sign": {"agree": 3, "disagree": 0}, "on_each_pair's_order": {"agree": 3, "disagree": 0}, "mean_difference": 0.287, "mean_absolute_difference_as_percent_of_the_mean_size": 49.7, "mean_absolute_difference_in_changes_between_members_as_percent_of_their_mean_size": 23.9}, "TASK against HSE06": {"on_each_member's_sign": {"agree": 2, "disagree": 0, "too_close_to_tell": 1}, "on_each_pair's_order": {"agree": 3, "disagree": 0}, "mean_difference": -0.12, "mean_absolute_difference_as_percent_of_the_mean_size": 20.8, "mean_absolute_difference_in_changes_between_members_as_percent_of_their_mean_size": 7.0}, "r²SCAN against HSE06": {"on_each_member's_sign": {"agree": 2, "disagree": 0, "too_close_to_tell": 1}, "on_each_pair's_order": {"agree": 3, "disagree": 0}, "mean_difference": -0.18, "mean_absolute_difference_as_percent_of_the_mean_size": 31.2, "mean_absolute_difference_in_changes_between_members_as_percent_of_their_mean_size": 15.5}}}]}